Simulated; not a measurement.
{"material": "amorphous Al₃₉Ba₂₅Zr₂₀Si₁₆ oxide", "nominal_atomic_percent": {"Al": 15.26, "Ba": 9.78, "O": 60.86, "Si": 6.26, "Zr": 7.83}, "how_its_cells_were_made": "The learned potential PET-MAD-S 1.6 cooled 6 melts of about 100 atoms (starting temperature 3400 to 4300 K) at 75 to 94 K/ps, with its pressure corrected to DFT's, to 45% of their starting temperature, and then to 300 K in a few ps. VASP, in r²SCAN+rVV10 without spin, then relaxed each glass's atoms and volume at 0 K. Springs kept the hot anions from pairing. So fast a quench leaves more disorder than a real glass has, and the composition may really crystallise or unmix.", "cell": "Number 5 of 6. One cell's values scatter about the glass's.", "atoms_in_the_cell": {"Al": 16, "Ba": 10, "O": 62, "Si": 6, "Zr": 8}, "structure": {"method": "A learned potential's quench, last relaxed in r²SCAN+rVV10 by our DFT code.", "cubic_cell_side_angstrom": 11.521, "positions_angstrom": {"Al": [[6.74, 4.4, 10.72], [7.27, 2.25, 8.6], [8.51, 7.71, 8.55], [8.86, 2.06, 0.01], [2.6, 10.02, 8.42], [7.38, 7.41, 0.06], [2.76, 5.07, 7.63], [6.7, 8.93, 6.63], [0.82, 2.35, 7.14], [4.81, 9.37, 4.29], [10.32, 2.41, 9.37], [1.78, 7.31, 10.58], [4.13, 11.07, 10.91], [4.02, 7.49, 7.04], [9.75, 9.05, 5.84], [0.54, 10.85, 6.0]], "Ba": [[1.77, 7.7, 4.68], [7.67, 0.17, 5.07], [10.1, 5.91, 4.43], [2.05, 2.56, 10.69], [10.38, 5.35, 11.07], [6.85, 3.81, 2.52], [3.74, 1.78, 5.7], [10.53, 9.25, 2.07], [10.99, 2.02, 3.86], [9.03, 10.57, 9.71]], "O": [[5.88, 7.61, 7.35], [1.12, 1.0, 6.06], [8.02, 6.15, 8.17], [1.55, 8.77, 9.54], [1.31, 9.82, 7.22], [5.36, 8.38, 2.85], [9.12, 8.52, 4.27], [3.9, 9.41, 11.42], [8.2, 8.19, 1.39], [7.72, 5.75, 11.29], [9.96, 4.0, 8.77], [2.72, 0.66, 3.34], [3.16, 9.51, 3.0], [7.92, 2.14, 6.97], [6.67, 3.89, 8.99], [11.11, 5.77, 7.18], [3.03, 6.52, 2.5], [0.65, 4.29, 3.62], [5.02, 11.13, 4.28], [7.4, 8.3, 9.94], [11.01, 10.23, 11.1], [3.83, 8.64, 8.47], [8.69, 1.64, 9.5], [2.58, 11.17, 9.98], [11.31, 6.64, 2.26], [4.19, 0.73, 0.61], [4.31, 5.65, 6.96], [9.05, 2.19, 1.87], [2.21, 6.79, 7.23], [5.8, 1.3, 8.47], [0.3, 1.84, 8.73], [10.48, 2.63, 11.08], [10.13, 8.07, 9.02], [6.43, 4.08, 6.04], [8.52, 0.29, 0.39], [3.43, 6.77, 10.95], [5.41, 10.57, 9.74], [3.18, 4.68, 9.34], [5.66, 7.62, 0.32], [1.24, 4.51, 0.47], [6.41, 10.51, 7.32], [0.73, 6.32, 9.65], [1.01, 10.32, 4.3], [9.28, 11.34, 3.03], [10.29, 10.71, 6.0], [5.36, 6.25, 9.44], [3.96, 8.45, 5.55], [7.61, 6.11, 3.55], [1.27, 10.8, 1.68], [5.03, 4.51, 11.31], [11.12, 8.03, 6.08], [8.9, 4.57, 6.36], [6.55, 9.08, 4.92], [3.83, 11.22, 7.66], [8.42, 8.75, 7.06], [6.85, 0.72, 2.45], [1.6, 8.16, 0.6], [8.32, 2.8, 4.47], [4.82, 2.5, 3.39], [7.44, 3.05, 11.49], [10.98, 3.2, 6.43], [2.18, 3.49, 7.13]], "Si": [[10.28, 4.42, 7.25], [7.89, 3.37, 5.9], [8.41, 0.67, 1.98], [2.05, 10.75, 3.1], [5.33, 11.3, 8.23], [4.21, 5.45, 10.31]], "Zr": [[3.88, 7.99, 1.49], [0.32, 7.59, 8.01], [7.41, 7.96, 3.28], [1.31, 5.4, 2.17], [1.34, 10.03, 11.29], [6.31, 5.43, 7.6], [4.77, 0.79, 2.6], [5.2, 8.33, 9.95]]}}, "density": {"method": "The volume that VASP's r²SCAN+rVV10 gave after the learned potential's quench.", "known_error": "It was 4% from the measured density (root mean square) in 45 oxide glasses and dense films.", "g_per_cm3": 4.01}, "thermal_conductivity": {"method": "Calculated by the harmonic theory of Allen and Feldman, in r²SCAN+rVV10 without spin, by our plane-wave PAW DFT code. That relaxed the cell's atoms again at its volume, to 0.003 eV/Å, and found its force constants by perturbation theory, at 500 eV and Γ. They were interpolated to 4×4×4 wavevectors, with the long-ranged forces of the Born charges. A mode's diffusivity sums its couplings to the others by the heat flux, and we gave that sum's delta function a Gaussian's standard deviation of 1.2 meV, which is four spacings of the lower half of the modes. The modes have Bose–Einstein statistics, and the structure is frozen at every temperature. Anharmonicity, the long free paths of sound waves, any electrons' heat and a film's interfaces are left out.", "known_error": "It usually reads low, and it failed its check on films. For about 55 bulk oxide glasses at room temperature, it gave a median 0.8 of the measured value, and 0.65 to 1.1 for eight in ten. About a quarter of those were measured as diffusivities, which we multiplied by our own heat capacities. For 19 oxide and nitride films the median was 0.8 too, but that range was 0.5 to 1.6, and it predicted the changes between one laboratory's films no better than assuming none. In–Zn and In–Ga–Zn oxides read 0.45 to 0.75, and no oxide of Hf or Zr could be checked. Other temperatures are nearly unchecked, and the cold values can be much lower still, as Si₃N₄'s was at 100 K.", "at_300_k_w_per_m_k": 0.635, "along_x_y_and_z_at_300_k_w_per_m_k": [0.696, 0.598, 0.611], "by_temperature_w_per_m_k": {"100 K": 0.326, "150 K": 0.446, "200 K": 0.531, "250 K": 0.591, "300 K": 0.635, "400 K": 0.691, "500 K": 0.724, "600 K": 0.744}}, "dielectric_response": {"method": "Perturbation theory in r²SCAN+rVV10 by our DFT code, on a shifted 2×2×2 mesh, with the ions' part from the harmonic modes at Γ. One soft mode can dominate that part in a cell.", "known_error": "These weren't themselves checked against measurements. In 356 oxide cells both constants were a median 2% above those of a method in VASP, whose static constant erred by about 25% against measured oxides. That one was 1.6 to 1.8 times too high for five of nine films with much La or Zr, and only 0.4 to 0.6 of the four highest measured constants, those of Nb₂O₅, SrTa₂O₆, LaLuO₃ and a bismuth borate.", "electronic_dielectric_constant": 3.02, "static_dielectric_constant": 9.94, "mean_born_charges_e": {"Al": 2.67, "Ba": 2.68, "O": -1.97, "Si": 3.06, "Zr": 4.27}}, "run_times": ["r²SCAN+rVV10 relaxation, perturbation theory with a field and Allen–Feldman sums in our DFT code (102 atoms): 597 s on 16 vCPUs (AMD EPYC)."]}